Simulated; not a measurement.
{"formula": "MgInCl3", "space_group": "Pnma", "property": "relaxed structure and formation energy", "method": {"name": "r²SCAN+rVV10", "program": "dft"}, "notes": ["A learned potential took the relaxation's first steps, and DFT finished it. No distortion of lower symmetry was looked for, except any that an order of spins or orbitals brings, so the crystal may be unstable against one.", "The hull is built from a list of measured and predicted phases of these elements, in the same method. Most of those were relaxed by a learned potential and then loosely by DFT, which in a few left the potential's cell as it was.", "A label such as Cl1 counts that element's sites, in the structure's order.", "The formation energy is relative to hcp Mg, fcc In and Cl₂ molecules.", "Our list of phases has no other structure of this formula, so none was compared.", "The gap of a halide in r²SCAN+rVV10 is typically 25 to 35% too narrow, by our tests."], "structure": {"cell": {"a": 8.948, "b": 3.699, "c": 14.638}, "sites": [["Mg", "4c", 0.1602, 0.25, 0.0547], ["In", "4c", 0.4628, 0.25, 0.8242], ["Cl", "4c", 0.0233, 0.25, 0.9018], ["Cl", "4c", 0.177, 0.25, 0.5005], ["Cl", "4c", 0.2714, 0.25, 0.2065]], "relaxed_in": "r²SCAN+rVV10", "before_relaxation": {"source": "a calculated one from the Alexandria database", "space_group": "Pnma", "cell": {"a": 9.275, "b": 3.771, "c": 15.038}, "sites": [["Mg", "4c", 0.1575, 0.25, 0.0523], ["In", "4c", 0.4856, 0.25, 0.825], ["Cl", "4c", 0.02, 0.25, 0.9048], ["Cl", "4c", 0.1831, 0.25, 0.5002], ["Cl", "4c", 0.2633, 0.25, 0.2023]]}}, "values": {"formation_energy_eV_per_atom": -1.744, "energy_above_hull_meV_per_atom": 0, "cohesive_energy_eV_per_atom": 3.42, "band_gap_eV": 2.25, "gap_is_direct": false, "least_direct_gap_eV": 2.29, "density_g_per_cm3": 3.37, "volume_Å3_per_atom": 24.23, "magnetic_order": "none", "dimensions_of_bonding": 3, "is_polar": false, "nearest_neighbours_Å": {"Mg–Cl": 2.43, "In–Cl": 3.05}, "neighbours": {"Mg": "6 Cl (1 at 2.43, 2 at 2.48 and 3 at 2.55 Å) [MgCl₆ octahedron, angles 85 to 96°]", "In": "8 Cl at 3.05 to 3.41 Å and 2 In at 3.70 Å [1 more Cl at 4.09 Å]", "Cl1": "3 Mg at 2.55 Å and 1 In at 3.35 Å", "Cl2": "2 Mg at 2.48 Å (96° apart) and 3 In (1 at 3.20 and 2 at 3.41 Å)", "Cl3": "1 Mg at 2.43 Å and 4 In (2 at 3.05 and 2 at 3.28 Å)"}, "shortest_distances_of_other_pairs_Å": {"Mg–Mg": 3.7}, "lowest_mixture_of_other_formulas": [{"formula": "MgCl2", "space_group": "R-3m", "share_of_atoms": 0.6, "formation_energy_eV_per_atom": -2.229, "structure_is_from": "the Materials Project"}, {"formula": "In7Cl9", "space_group": "Pa-3", "share_of_atoms": 0.356, "formation_energy_eV_per_atom": -1.137, "structure_is_from": "the Materials Project"}, {"formula": "In", "share_of_atoms": 0.044}], "energy_above_that_mixture_meV_per_atom": -2}, "notes_on_the_results": {"notes": ["Through its 6 Cl, Mg shares edges with 4 Mg and 5 In, and corners with 3 In. Through its 8 Cl, In shares faces with 2 In, edges with 5 Mg and 4 In, and corners with 3 Mg and 4 In.", "No moments survive from a start with parallel spins.", "The band gap is indirect, from a point near k = (0.09, 0, 0.06) to a point near k = (0, 0.5, 0). The least direct gap lies at a point near k = (0, 0.48, 0). Here k is in the reciprocal axes of the conventional cell."], "on_the_method": {"known_error": "On compounds with a large volume per atom in our tests, it missed measured formation enthalpies by 0.06 eV per atom and volumes by 1.7% on average. Its competing phases and elements may have used any of our builds. Put on one zero, their energies agreed within 0.13 meV per atom in nine of ten, but about one magnetic run in fifty ended in another state."}}, "run_times": {"relaxation_and_ground_state": ["The learned potential PET-MAD, first guess at the structure, which DFT may not use (20 atoms): 18 s on 4 vCPUs (AMD EPYC).", "r²SCAN+rVV10 single point (20 atoms, 20 k-points, spin-polarised): 50 s on 4 vCPUs (Intel Xeon).", "r²SCAN+rVV10 relaxation, 2 runs (20 atoms): 8 s (84 k-points, 2 steps) and 21 s (20 k-points, 8 steps) on 16 vCPUs.", "r²SCAN+rVV10 single point with band energies, 4 runs (20 atoms, 20 k-points): from 6 s (bands at 12 k-points) to 15 s (bands at 93 k-points) on 16 vCPUs, summing to 40 s.", "Together these used 23 vCPU-minutes."]}}